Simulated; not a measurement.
{"formula": "Ca4Si2O7F2", "space_group": "P2_1/c", "property": "point defect", "of": {"defect": "F vacancy", "site": ["F", "4e", 0.4274, 0.505, 0.6003]}, "method": {"name": "HSE06 supercell at one k-point, with the atoms held where r²SCAN left them after a search in PBEsol, and corrected for its size", "program": "VASP 6.6.1, with our DFT code for the band gap and the permittivities, and pydefect 0.10.1 for the correction", "known_error": "Seven anion vacancies' levels were 0.5 eV from measured ones on average."}, "notes": ["The remaining notes are on the crystal's structure and ground state.", "The gap in r²SCAN is typically 20 to 30% too narrow, by our tests."], "caution": "Some of these results are doubtful; see the notes after them.", "structure": {"cell": {"a": 7.524, "b": 10.527, "c": 10.88, "beta": 109.5}, "sites": [["Ca", "4e", 0.0296, 0.0847, 0.3159], ["Ca", "4e", 0.1639, 0.6326, 0.586], ["Ca", "4e", 0.3298, 0.1351, 0.9239], ["Ca", "4e", 0.4703, 0.5964, 0.2007], ["Si", "4e", 0.227, 0.194, 0.6326], ["Si", "4e", 0.3477, 0.6918, 0.8778], ["O", "4e", 0.0887, 0.2358, 0.4904], ["O", "4e", 0.2184, 0.0467, 0.67], ["O", "4e", 0.2291, 0.2187, 0.2559], ["O", "4e", 0.2209, 0.7195, 0.2599], ["O", "4e", 0.3024, 0.5447, 0.8374], ["O", "4e", 0.3612, 0.7324, 0.0242], ["O", "4e", 0.4363, 0.2292, 0.6209], ["F", "4e", 0.0748, -0.0005, 0.8968], ["F", "4e", 0.4274, 0.505, 0.6003]], "relaxed_in": "r²SCAN", "starting_structure": "a measured one from the Crystallography Open Database"}, "values": {"host_band_gap_eV": 6.45, "stable_charges": [1, 0, -1], "further_charges_may_be_stable": true, "transition_levels": [{"charges": "+1/0", "above_valence_band_eV": 4.73, "below_conduction_band_eV": 1.72}, {"charges": "0/-1", "above_valence_band_eV": 5.9, "below_conduction_band_eV": 0.56}]}, "ground_state": {"method": "r²SCAN", "program": "our DFT code", "energy_above_hull_meV_per_atom": 0, "magnetic_order": "none"}, "notes_on_the_results": {"notes": ["Charges from +1 to −1 were calculated, in a supercell of 120 atoms whose images lie 11.0 Å apart. There, at one mean-value k-point, away from Γ, VASP relaxed seven defect structures with PBEsol, and then, with r²SCAN, the best at each charge that the defect held. A relaxation stops, often at its first step in the second functional, once it is predicted to gain under 4 meV more in the first or 8 meV in the second, and that gain is counted. One that runs out of steps may have up to 50 meV left. The size correction (after Kumagai and Oba) uses a static permittivity of 7.8 to 9.0 by axis. Of two sites it is on the one that is lowest at a charge of +1, by 0.07 eV in PBEsol. Its other charges were started only there, and on another site its levels may differ.", "VASP then ran HSE06 on three of the defect's structures and on the perfect cell, with the atoms held. Those are the states that were stable in r²SCAN or might become so, and the hybrid hasn't tested any other charge. The valence-band top is the perfect cell's highest level, moved by r²SCAN's step from its k-point to the true top, and the gap of 6.5 eV is HSE06's by our DFT code.", "As the Fermi level rises through the gap, the defect's charge goes from +1 to 0, then −1. (+1/0) lies 4.73 eV above the valence-band top and 1.72 eV below the conduction-band bottom. (0/−1) lies 5.90 eV above the valence-band top and 0.56 eV below the conduction-band bottom.", "Counting from the valence-band top, the study from r²SCAN's energies, in the same gap, has (+1/0) at 4.63 eV; (0/−1) at 5.90 eV.", "At a charge of +1, its 4 nearest Ca (at first 2.30 to 2.37 Å away) move about 0.15 Å outwards, and its nearest F (at first 2.75 Å away) moves about 0.25 Å inwards. At a charge of 0, with one unpaired electron and 66% of the atoms' spin on four Ca, its 4 nearest Ca (at first 2.30 to 2.37 Å away) move by under 0.05 Å on average, and its nearest F (at first 2.75 Å away) moves about 0.05 Å inwards. At a charge of −1, its 4 nearest Ca (at first 2.30 to 2.37 Å away) move about 0.05 Å inwards, and its nearest F (at first 2.75 Å away) moves about 0.1 Å outwards.", "The study in r²SCAN has these doubts, which the hybrid hasn't tested. With the Fermi level at the conduction-band bottom, O on F's site and a distant vacancy of O together cost 1.0 eV less, so there this vacancy may turn into such a pair.", "HSE06 often makes so wide a gap too narrow, by a few tenths of an eV or, in the widest, by over 2 eV, so levels may lie further from one edge or both than is given, and one just inside the true gap may be missed."]}, "run_times": {"this_property": ["Our DFT code, r²SCAN single point (60 atoms, 20 k-points): 13 s on 16 vCPUs (AMD EPYC).", "Our DFT code, HSE06 single point with band energies (60 atoms, 6 k-points, bands at 1 k-point): 3.2 min on 32 vCPUs (AMD EPYC).", "Our DFT code, r²SCAN single point with band energies (60 atoms, 24 k-points, bands at 4 k-points): 23 s on 16 vCPUs (AMD EPYC).", "Our DFT code, r²SCAN DFPT Γ-point phonons, permittivity and Born charges with their ground state (60 atoms, 20 k-points, further k-points of its own for the field's response): 6.3 min on 16 vCPUs (AMD EPYC).", "pydefect, finite-size charge corrections, 8 runs: 2 to 3 s each on 4 vCPUs, summing to 21 s.", "Its runs, timed or not, include those on the perfect crystal, and the semilocal search for the defect's structures."]}}